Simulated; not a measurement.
{"formula": "MgZn2O3", "space_group": "Imm2", "property": "second-order optical susceptibility", "method": {"name": "r²SCAN perturbation theory to third order, for the electrons at low frequency with the ions held", "program": "The DFT code, with our own scripts for the figures over directions", "known_error": "In our tests on 17 crystals with gaps over 1.5 eV in r²SCAN, a main entry was typically 15% from the one measured with infrared light and at worst 3 times it, in NaNO₂, and small entries were far rougher."}, "notes": ["The response has local fields but no excitons, and keeps r²SCAN's own gap, which is about 2.0 eV on its k-mesh, though a mesh can miss the band edges.", "d is half of χ⁽²⁾, in Voigt's notation with x, y and z along a, b and c. Symmetry, and Kleinman's at low frequency, gives the entries that aren't listed, and all change sign in the inverted crystal.", "A powder's d is Kurtz and Perry's root mean square over orientations, which ignores phase matching. The largest d is a size, without its sign.", "A direction in square brackets is a lattice vector's.", "r²SCAN can make the gap of an oxide of Zn far too narrow and the electrons' response too large, as in our tests it made ZnO's d₃₃ three times what Zu et al. (arXiv:2304.14532) measured.", "The remaining notes are on the crystal's structure and ground state.", "The gap of an oxide of Zn, Cd, In or tetravalent Sn in r²SCAN is often half the real one."], "structure": {"cell": {"a": 3.231, "b": 9.662, "c": 4.536}, "sites": [["Mg", "2a", 0, 0, 0], ["Zn", "4d", 0, 0.3333, 0.9961], ["O", "2b", 0, 0.5, 0.7443], ["O", "4d", 0, 0.1656, 0.7481]], "relaxed_in": "r²SCAN", "starting_structure": "a calculated one from the Alexandria database"}, "values": {"powder_d_pm_per_V": 4.58, "largest_d_with_pump_and_harmonic_polarised_alike_pm_per_V": 6.58, "light_polarised_for_that_d": "along [201]", "d_pm_per_V": {"d31": -5.64, "d32": 5.18, "d33": -0.35}, "refractive_indices_for_light_polarised": {"along a": 1.935, "along b": 1.919, "along c": 1.914}, "miller_ratio_pm_per_V": 0.234}, "ground_state": {"method": "r²SCAN", "program": "dft", "energy_above_hull_meV_per_atom": 47, "magnetic_order": "none"}, "notes_on_the_results": {"notes": ["Miller's ratio is the powder's d over the cube of the mean linear susceptibility. The run bounds its own numerical error at 0.01 pm/V in an entry of d."]}, "run_times": {"this_property": ["r²SCAN DFPT Raman tensors and χ⁽²⁾ with their ground state (6 atoms, 7×7×7 k-mesh, 11×11×11 k-mesh for the density and further k-points of its own for the field's response): 68 s on 16 vCPUs (AMD EPYC)."]}}